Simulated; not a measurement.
{"formula": "NdAuPb", "space_group": "P6_3/mmc", "property": "Bader charges", "method": {"name": "r²SCAN, with Bader's analysis of the density", "program": "our DFT code", "known_error": "In our tests on ten compounds of lanthanides with 4f in the core, our DFT code's charge on the lanthanide was 0.03 to 0.08 e higher than VASP's, and no other element's differed by more."}, "notes": ["A Bader charge is not an oxidation state: in a salt it's usually smaller, and in an alloy it also counts how the atoms share the space.", "Our own script averages the atoms' charges, and gives any maximum of the density on a bond between two like atoms of a non-metal or metalloid to those atoms.", "Electrons between the atoms, as in an electride, count as an atom's unless the density has a maximum there.", "The values leave out spin–orbit coupling.", "The remaining notes are on the crystal's structure and ground state.", "A real form can lie above another if it is made at high pressure or temperature. DFT can also misrank two forms, as r²SCAN puts rutile above anatase, and hcp Co above bcc.", "Nd is calculated as trivalent, with its 4f electrons held in the core, so their moment and levels are left out. Its PAW file is pslibrary's, regenerated with an added f projector that was set by agreement with VASP.", "The ground state's values with spin–orbit coupling are our DFT code's without it, plus the changes that VASP finds in r²SCAN, since our DFT code can't add it with our PAW files that hold 4f electrons in the core."], "values": {"mean_charges_e": {"Nd": 1.57, "Au": -1.05, "Pb": -0.52}, "mean_basin_volumes_Å3": {"Nd": 21.8, "Au": 27.9, "Pb": 29.4}}, "structure": {"cell": {"a": 4.809, "c": 7.895}, "sites": [["Nd", "2a", 0, 0, 0], ["Au", "2c", "1/3", "2/3", 0.25], ["Pb", "2d", "1/3", "2/3", 0.75]], "relaxed_in": "r²SCAN", "starting_structure": "a calculated one from the Materials Project"}, "ground_state": {"method": "r²SCAN", "program": "our DFT code", "energy_above_hull_meV_per_atom": 150, "magnetic_order_without_4f_moments": "none"}, "notes_on_the_results": {"notes": ["The remaining notes are on the crystal's structure and ground state.", "The crystal lies 150 meV per atom above another structure of this formula, one built by analogy with a form of GdAuPb, in space group F-43m."]}, "run_times": {"this_property": ["Our DFT code, r²SCAN single point with Bader charges (6 atoms, 700 k-points, spin-polarised): 39 s on 4 vCPUs (AMD EPYC)."]}}